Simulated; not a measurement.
{"film": "amorphous Zr₂Al₂O₇", "guest": "Ru", "charge": "+2", "method": "Plane-wave PAW DFT in our DFT code, at Γ, in fixed periodic cells with one added atom of the guest. Many starts were proposed by a learned potential, and r²SCAN found every structure here, with a cutoff of 330 eV, coarse grids and a held total spin. Energies are single points at those structures, with a free spin and the program's search for lower electronic states, in r²SCAN, r²SCAN+rVV10 and PBEsol at 570 eV, and in HSE06 and DD-PBE0 at 510 eV. (The cutoffs are smooth, and the program's warnings quote their upper ends, 10% higher.) Another method may prefer another site, spin or path than r²SCAN's. DD-PBE0 is PBE0 with 1/ε∞ of exact exchange, here 0.26. A full shell with a wide gap was tested for a magnetic state only in r²SCAN. There is no spin–orbit coupling, and no thermal or zero-point term. A cell's highest filled and lowest empty Kohn–Sham levels are given where they lie at the guest, shifted for its images, which can put them outside the gap.", "cells": "The film is modelled by 6 periodic cells, with no surface, which were chosen from 8 for a low energy and a wide gap. First the learned potential PET-MAD-S 1.6 quenched them from the melt at a median rate of about 60 K/ps, with springs to keep hot anions from pairing. r²SCAN, in an earlier build of our DFT code, then aged each by keeping whichever of over 100 local disturbances lowered it, and r²SCAN+rVV10 relaxed it to zero stress. This record uses 2 of them.", "check_against_measurements": "This film and charge haven't been checked. In the method's main check, which it missed, singly charged ions' barriers in SiO₂ and As₂Se₃ were about a quarter too low. Six looser comparisons were from 56% too low to 31% too high, and four disputed or doubtful measurements were missed by factors of 2 to 9.", "known_errors": "Cells' barriers scatter by a median 21% of their mean. A missed chain leaves a barrier too high, and a missed site too low. Searched twice as hard from another seed, 11 barriers under 2.8 eV moved by a mean of 7% (37% at worst). Higher ones are usually too high: 11 moved by a mean of 12% (39% at worst), mostly downwards. The RPA, at r²SCAN's structures, differed from 113 full shells' barriers by a mean of 4%, and VASP's r²SCAN from 14 barriers by 1%. In cells four times as large, 9 barriers at charge +1 moved by a mean of 1.4%, and 3 other saddles weren't found again. Real films have rarer and deeper traps, and other defects, than a few small cells do.", "film_alone": {"atoms_in_a_cell": {"Al": 20, "O": 70, "Zr": 20}, "density_g_per_cm3": 4.74, "r²SCAN_permittivity_at_Γ_as_a_median_of_three_cells": {"static": 15.85, "optical": 3.91}, "gap_at_Γ_eV": {"r²SCAN": 4.27, "r²SCAN+rVV10": 4.26, "PBEsol": 3.74, "HSE06": 5.4, "DD-PBE0": 6.26}}, "definitions": "A cell's barrier is the highest top on the lowest chain of hops found that takes the guest from its lowest site to a site at least 10 Å away, and counts from the lowest site. The search, in r²SCAN, pulled the guest from the low sites in many directions, ran elastic bands between some of them, converged the saddles that mattered, and relaxed to both sides of each. The other methods were run only at the first site and r²SCAN's one or two highest tops, so they can miss their own highest. It's that atom's own barrier, with no field and no other defect. The charge is the whole cell's, and the barrier has no correction for its images. The film's strain energy is that of its atoms as they stand, with the guest taken away, over the untouched film. Its lasting change compares the last site with the first, each emptied and relaxed. Two of the film's atoms count as bonded up to 0.33 Å over their covalent radii's sum, unless both are Si, Ge, B or P and they share two or more N, O or C neighbours. A bond is listed as broken or made only if their distance also changes by over 0.5 Å, and a metal's contacts with metals, Si or Ge aren't listed.", "this_charge's_mean_energy_over_the_stablest_at_mid-gap_eV": {"r²SCAN": 0.0, "HSE06": 0.0}, "methods_spread_percent_of_r²SCAN's": 7, "methods_agree_on_the_cells'_order": true, "by_cell": {"cell 1": {"search": "12 paths that a learned potential proposed, 292 pulls and 24 bands met 179 sites and 44 converged saddles, in 13,977 force calls, of which the last 5,494 gained little or nothing.", "r²SCAN": {"lowest_site": {"film's_bonds_changed": {"broken": {"Zr–O": 2}, "made": {"Al–O": 1, "Zr–O": 2}}, "neighbours_Å": "O 2.01, O 2.05, O 2.07, O 2.10, O 2.12, O 2.23, Zr 2.64", "guest's_Bader_charge_e": 1.05, "cell's_moment_μB": 0, "highest_filled_level": {"over_the_film's_valence_edge_eV": 1.16, "share_on_the_guest": 0.65}, "lowest_empty_level": {"over_the_film's_valence_edge_eV": 3.26, "share_on_the_guest": 0.44}, "film's_strain_energy_eV": 2.36, "atoms_within_3.6_Å_of_the_guest_xyz": "O 0.12 0.88 -1.80; O 1.58 -1.23 -0.44; O -1.53 1.39 0.20; O 1.05 1.74 0.54; O -0.11 -0.36 2.08; O -0.69 -1.49 -1.51; Zr 2.24 0.87 -1.09; Al -2.80 -0.09 0.04; Al -1.15 -0.11 -2.76; Zr -0.31 2.83 -1.06; Zr -1.23 1.59 2.29; O -2.58 -0.13 1.90; Zr -1.53 -1.99 2.05; Al 1.29 -1.01 2.91; O -2.73 -1.97 0.26; O -2.88 0.01 -1.80; Zr 1.29 -2.13 -2.34; O 2.50 0.30 2.57"}, "highest_top": {"distance_from_the_lowest_site_Å": 4.3, "film's_bonds_changed_since_then": {"broken": {"Al–O": 2, "Zr–O": 5}, "made": {"Al–O": 1, "Zr–O": 6}}, "neighbours_Å": "O 1.91, O 2.02, O 2.05, O 2.08, Zr 2.57", "guest's_Bader_charge_e": 1.03, "cell's_moment_μB": 0.0, "guest's_Hirshfeld_moment_μB": 0.03, "highest_filled_level": {"over_the_film's_valence_edge_eV": 1.0, "share_on_the_guest": 0.6}, "lowest_empty_level": {"over_the_film's_valence_edge_eV": 2.43, "share_on_the_guest": 0.54}, "film's_strain_energy_eV": 4.8, "atoms_within_3.6_Å_of_the_guest_xyz": "O 0.29 -1.11 1.52; O -1.24 -0.23 -1.58; O -0.13 1.19 1.66; O 1.08 0.79 -1.59; Zr 1.37 2.16 0.30; Zr -0.53 -2.27 -1.54; Al -0.81 -0.26 2.73; O -0.44 2.78 -0.74; O -2.82 -0.01 0.70; O 1.50 -2.25 -1.22; Zr -0.56 1.83 -2.53; O 3.20 0.99 -0.26; O -2.06 -2.75 -0.28; Al 2.87 0.67 -1.97"}, "hops": [{"top_eV": 1.74, "neighbours_at_the_top_Å": "O 2.02, O 2.03, O 2.11, O 2.13, O 2.36, Zr 2.53, O 2.54", "next_site_eV": 0.95, "neighbours_there_Å": "O 1.99, O 2.01, O 2.15, O 2.17, O 2.17, O 2.19, Zr 2.63", "guest_moves_Å": 1.2, "film's_largest_move_Å": 0.6, "lesser_sites_passed": 1}, {"top_eV": 2.72, "neighbours_at_the_top_Å": "O 1.95, O 2.04, O 2.05, O 2.14, O 2.15, O 2.37, Zr 2.45", "next_site_eV": 1.25, "neighbours_there_Å": "O 1.99, O 2.04, O 2.08, O 2.14, O 2.15, O 2.22, Zr 2.65, Zr 2.78", "guest_moves_Å": 2.6, "film's_largest_move_Å": 0.8, "lesser_sites_passed": 4}, {"top_eV": 3.44, "neighbours_at_the_top_Å": "O 1.91, O 2.02, O 2.05, O 2.08, Zr 2.57", "next_site_eV": 1.51, "neighbours_there_Å": "O 2.01, O 2.02, O 2.11, O 2.12, O 2.18, O 2.48", "guest_moves_Å": 3.9, "film's_largest_move_Å": 2.6, "lesser_sites_passed": 5}, {"top_eV": 2.36, "neighbours_at_the_top_Å": "O 1.89, O 1.96, O 1.98, O 2.14, Zr 2.69", "next_site_eV": 1.05, "neighbours_there_Å": "O 2.02, O 2.07, O 2.09, O 2.12, O 2.19, O 2.26, Zr 2.68", "guest_moves_Å": 1.4, "film's_largest_move_Å": 0.9}, {"top_eV": 2.38, "neighbours_at_the_top_Å": "O 2.05, O 2.06, O 2.10, O 2.11, O 2.19, O 2.38, Zr 2.70", "next_site_eV": 1.29, "neighbours_there_Å": "O 2.02, O 2.09, O 2.11, O 2.15, O 2.15, O 2.22", "guest_moves_Å": 1.5, "film's_largest_move_Å": 0.9}, {"top_eV": 2.47, "neighbours_at_the_top_Å": "O 1.99, O 2.08, O 2.12, O 2.19, O 2.20, Al 2.39", "next_site_eV": 2.28, "neighbours_there_Å": "O 2.01, O 2.04, O 2.16, O 2.24, O 2.27, O 2.29, Al 2.46", "guest_moves_Å": 0.6, "film's_largest_move_Å": 0.5}], "film's_bonds_changed_at_the_end": {"broken": {"Al–O": 5, "Zr–O": 9}, "made": {"Al–O": 8, "Zr–O": 5}}, "lasting_change_in_the_film_eV": 0.93}}, "cell 2": {"search": "8 paths that a learned potential proposed, 261 pulls and 14 bands met 192 sites and 38 converged saddles, in 12,029 force calls, of which the last 5,144 gained little or nothing.", "r²SCAN": {"lowest_site": {"film's_bonds_changed": {"broken": {"Al–O": 8, "Zr–O": 4}, "made": {"Al–O": 6, "Zr–O": 6}}, "neighbours_Å": "O 2.06, O 2.07, O 2.09, O 2.10, O 2.12, O 2.13", "guest's_Bader_charge_e": 1.05, "cell's_moment_μB": 0, "highest_filled_level": {"over_the_film's_valence_edge_eV": 1.07, "share_on_the_guest": 0.69}, "lowest_empty_level": {"over_the_film's_valence_edge_eV": 3.37, "share_on_the_guest": 0.42}, "film's_strain_energy_eV": 1.6, "atoms_within_3.6_Å_of_the_guest_xyz": "O -1.08 0.74 1.60; O -1.55 0.96 -0.98; O 0.48 -1.15 -1.67; O 2.05 -0.38 0.26; O 0.43 2.08 -0.09; O -0.51 -2.03 0.41; Al -1.08 -2.12 -1.33; Al 2.25 -1.07 -1.46; Zr -2.86 0.01 0.38; Al 0.20 2.26 1.81; Zr -0.10 -0.67 2.93; O 2.30 0.67 -1.99; Al -0.81 2.85 -1.15; Zr 2.61 1.84 -0.24; Al 2.61 -1.18 1.72; O -2.81 -1.68 -0.87; O 1.40 -2.40 2.20; O 2.13 0.08 2.86"}, "highest_top": {"distance_from_the_lowest_site_Å": 9.4, "film's_bonds_changed_since_then": {"broken": {"Al–O": 4, "Zr–O": 8}, "made": {"Al–O": 9, "Zr–O": 5}}, "neighbours_Å": "O 1.99, O 2.12, O 2.13, O 2.14, O 2.30, Al 2.48", "guest's_Bader_charge_e": 1.06, "cell's_moment_μB": 0.0, "guest's_Hirshfeld_moment_μB": 0.07, "highest_filled_level": {"over_the_film's_valence_edge_eV": 1.05, "share_on_the_guest": 0.65}, "lowest_empty_level": {"over_the_film's_valence_edge_eV": 2.32, "share_on_the_guest": 0.6}, "film's_strain_energy_eV": 4.04, "atoms_within_3.6_Å_of_the_guest_xyz": "O -1.72 -0.95 0.28; O 0.33 0.41 -2.06; O 0.82 1.95 0.26; O 2.12 -0.27 0.01; O 0.31 0.34 2.25; Al 1.72 -0.55 1.71; Zr -2.66 0.54 -0.76; Zr 2.18 1.41 -1.28; O 0.00 -2.93 -0.61; O 1.12 -2.19 1.93; Al -1.36 -2.79 0.75; O -1.68 2.65 -0.86; Al -0.60 1.83 -2.80; Zr 0.86 2.51 2.35"}, "hops": [{"top_eV": 2.52, "top_is": "the highest point of a pull or a band, as no saddle converged", "neighbours_at_the_top_Å": "O 1.97, O 2.00, O 2.07, O 2.08, O 2.21, Al 2.36, O 2.72", "next_site_eV": 0.07, "neighbours_there_Å": "O 2.03, O 2.09, O 2.10, O 2.11, O 2.13, O 2.13", "guest_moves_Å": 0.0, "film's_largest_move_Å": 0.8, "lesser_sites_passed": 2}, {"top_eV": 2.91, "neighbours_at_the_top_Å": "O 1.81, O 1.96, O 2.08, O 2.10", "next_site_eV": 2.68, "neighbours_there_Å": "O 2.04, O 2.12, O 2.14, O 2.15, O 2.17, O 2.32, Al 2.50, Al 2.50", "guest_moves_Å": 2.7, "film's_largest_move_Å": 1.0, "lesser_sites_passed": 2}, {"top_eV": 3.61, "neighbours_at_the_top_Å": "O 1.96, O 2.09, O 2.10, O 2.17, Al 2.46, O 2.71", "next_site_eV": 1.95, "neighbours_there_Å": "O 2.06, O 2.09, O 2.09, O 2.12, O 2.14, O 2.19", "guest_moves_Å": 1.7, "film's_largest_move_Å": 1.6, "lesser_sites_passed": 3}, {"top_eV": 3.62, "neighbours_at_the_top_Å": "O 2.01, O 2.05, O 2.07, O 2.09, O 2.12, Al 2.36", "next_site_eV": 2.72, "neighbours_there_Å": "O 2.00, O 2.05, O 2.07, O 2.12, O 2.16, O 2.21, Al 2.44", "guest_moves_Å": 2.2, "film's_largest_move_Å": 0.8, "lesser_sites_passed": 4}, {"top_eV": 3.67, "neighbours_at_the_top_Å": "O 2.03, O 2.04, O 2.08, O 2.08, O 2.19, Zr 2.51", "next_site_eV": 0.87, "neighbours_there_Å": "O 2.02, O 2.05, O 2.10, O 2.11, O 2.16, O 2.28, Zr 2.56", "guest_moves_Å": 2.5, "film's_largest_move_Å": 1.0, "lesser_sites_passed": 3}, {"neighbours_at_the_top_Å": "O 1.99, O 2.12, O 2.13, O 2.14, O 2.30, Al 2.48", "next_site_eV": 1.85, "neighbours_there_Å": "O 2.06, O 2.08, O 2.09, O 2.15, O 2.21", "guest_moves_Å": 3.5, "film's_largest_move_Å": 1.2, "lesser_sites_passed": 6}], "film's_bonds_changed_at_the_end": {"broken": {"Al–O": 5, "Zr–O": 9}, "made": {"Al–O": 10, "Zr–O": 4}}, "lasting_change_in_the_film_eV": 1.71}}}, "doubts": ["Some of these results are doubtful; see the notes after them."], "notes_on_the_results": {"doubts": ["In cell 1 the guest leaves the film damaged, so a lower way probably exists, which may be a collective one.", "In cell 2 the guest leaves the film damaged, so a lower way probably exists, which may be a collective one."]}, "run_times": ["further relaxations at one charge, in r²SCAN at the searches' cutoff, in our DFT code, 2 runs (111 atoms): 1,267 to 1,363 s each on 16 vCPUs (AMD EPYC 9755, Intel Xeon).", "a stretch of the search for hops, in r²SCAN at the searches' cutoff, in our DFT code, 2 runs (111 atoms): 5,252 to 6,638 s each on 16 vCPUs (AMD EPYC, Intel Xeon).", "searches for saddles and their ends with a learned potential, and not DFT, 4 runs (111 atoms): 627 to 756 s each on one shared H100.", "saddles from proposed paths, in r²SCAN at the searches' cutoff, in our DFT code (111 atoms): 7,972 s on 16 vCPUs (Intel Xeon).", "a stretch of the search for hops, in r²SCAN at the searches' cutoff, in our DFT code, 2 runs (111 atoms): 717 to 922 s each on one H100.", "bands that could complete a lower chain, in r²SCAN at the searches' cutoff, in our DFT code, 2 runs (111 atoms): 70 to 76 s each on one H100.", "single points in r²SCAN, with the search for lower states, in our DFT code, 8 runs (110 to 111 atoms): 100 to 2,442 s each on 8 vCPUs (AMD EPYC, Intel Xeon).", "single points in r²SCAN, then r²SCAN+rVV10, then PBEsol, with the search for lower states, in our DFT code, 5 runs (111 atoms): 211 to 1,613 s each on 8 vCPUs (AMD EPYC, Intel Xeon).", "single points in HSE06, then DD-PBE0, with the search for lower states, in our DFT code, 5 runs (111 atoms): 50 to 116 s each on one H100.", "relaxations of the film with the guest taken out, in r²SCAN at the searches' cutoff, in our DFT code, 2 runs (110 atoms): 242 to 267 s each on 4 vCPUs (AMD EPYC, Intel Xeon).", "saddles from proposed paths, in r²SCAN at the searches' cutoff, in our DFT code (111 atoms): 214 s on one H100."]}